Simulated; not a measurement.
{"property": "how strain changes a hop's barrier", "host": "zinc-blende BAs", "formula": "BAs", "defect": "La on a site of B paired with a vacancy of B", "symbol": "La_B–v_B", "method": "Plane-wave PAW DFT, in a supercell of 256 sites with one k-point away from Γ, Gaussian smearing of 0.01 eV and no symmetry, at 0 K and without vibrations, dispersion or spin–orbit coupling. The starts are the lowest form and the highest saddle of the lowest path for long-range travel that a search with elastic bands had found in r²SCAN, without strain and with an older build. That path keeps the vacancy within 4.7 Å of the guest. r²SCAN relaxed the atoms to 0.005 eV/Å without strain, and to 0.01 at each strain of the series. The saddle, to twice those forces, came from a minimum-mode search that tested its curvature and order once but not its ends, and was mostly followed by relaxations across that mode and our own Newton steps along it. HSE06 and PBEsol each moved the atoms again, without strain. Each method has its own lattice and elastic constants, and its cutoff's middle is 450 eV in r²SCAN, 390 eV in HSE06 and 390 eV in PBEsol. Each relaxed cell was searched for lower electronic states. A strained one starts from the unstrained structure and magnetic order, so another form may come lower under strain. Dipoles come from the stress less the perfect supercell's, averaged over the defect's own symmetry. Charged formation energies have Kumagai and Oba's correction, with r²SCAN's static permittivity and its slope in the strain. Their dipoles take the band edge's own slope, in place of the program's estimated offset. A barrier is a plain difference of energies.", "known_error": "This kind missed its check against measurements. The main methods missed five measured migration volumes, all small, by 93% of their mean size on average. Only one was in a host with a gap, germanium, where r²SCAN has the right sign but over twice the size. No saddle's anisotropy was checked. A migration volume can depend on the supercell's size, mostly in oxides and Ge. In r²SCAN a larger supercell changed 13 of 77 migration volumes by over 10% and 0.5 Å³, with a median of 19% among those. Ten of them were among the 32 in oxides, and two among the five in Ge.", "definitions": "Strain and stress are positive in tension. The conventional cell's a lies along x and its b in the plane of x and y, and tensors are listed as xx, yy, zz, yz, xz and xy. The elastic dipole is minus the formation energy's slope in the strain, with the atoms' chemical potentials fixed. The relaxation volume is that energy's slope in the pressure, where 1 Å³ is 6.24 meV/GPa. It's the crystal's change of volume at a fixed number of sites. An atom's listed neighbours are only its nearest, and may leave out bonds that are over about a tenth longer. So these volumes and the series leave out the new site that a vacancy's atom may take elsewhere, which its formation volume and enthalpy would include. A charged defect's values depend on where its electrons go, and have the Fermi level tied to the valence band's top unless they name the conduction band. Where a strain splits either edge, dipoles and slopes take its mean. The barrier is the saddle's energy over the lowest form's, which needn't lie beside it, and leaves out the defect's formation. The migration dipole is the saddle's less the mean over the lowest form's orientations, and a positive migration volume means that pressure raises the barrier. Under biaxial strain the crystal is a film on the named plane with a free face, and under uniaxial stress a bar along the named direction with free sides, both by linear elasticity. Slopes are for the printed orientation under each equivalent plane or direction. The series takes at each sign the one that lowers the energy most, as if the defect could turn, and does so for the form and the saddle separately, so it gives the easiest copy of this hop, which needn't be enough for long-range travel. The barrier's slopes hold only while a strain splits the lowest form's orientations by less than kT.", "notes": ["This charge needn't be the stable one at a given Fermi level."], "host_crystal": {"space_group": "F-43m", "a_b_c_Å": {"r²SCAN": [4.785, 4.785, 4.785], "HSE06": [4.771, 4.771, 4.771], "PBEsol": [4.768, 4.768, 4.768]}, "volume_per_atom_Å3": {"r²SCAN": 13.69, "HSE06": 13.58, "PBEsol": 13.55}, "bulk_modulus_GPa": {"r²SCAN": 140, "HSE06": 146, "PBEsol": 140}, "elastic_constants_in_r²SCAN_GPa": {"C11": 289, "C12": 66, "C44": 157}, "band_gap_eV": {"r²SCAN": 1.38, "HSE06": 1.82, "PBEsol": 1.08}, "gap_under_pressure_meV_per_GPa": {"r²SCAN": -7.0, "HSE06": -6.7, "PBEsol": -7.1}}, "lowest_form": {"charge": -3, "net_spin_μB": 0, "structure_in_r²SCAN": {"point_group_within_0.04_Å": "m", "in_words": "One La lies between the sites, with 3 As at 2.57 to 2.67 Å, 2 B at 2.88 Å, 2 As at 2.94 Å, 1 As at 3.10 Å and 1 As at 3.31 Å. One As lies between the sites, with 2 B at 2.03 Å and 1 La at 2.57 Å. A site of B, which in the perfect crystal has 4 neighbours at a mean 2.07 Å, is empty, with 1 As at 1.96 Å and 2 As at 2.50 Å from its middle. A site of As, which in the perfect crystal has 4 neighbours at a mean 2.07 Å, is empty, with 2 B at 2.21 Å from its middle. A site of B, which in the perfect crystal has 4 neighbours at a mean 2.07 Å, is empty, with 3 As at 2.08 Å from its middle. The host's other largest moves are As by 0.45 Å and As by 0.45 Å.", "nearest_atoms_Å": ["La -0.42 -0.42 -0.86", "As 0.52 0.52 1.34", "As -2.35 -2.35 0.59", "B 1.22 -1.27 1.97", "B -1.27 1.22 1.97", "As -0.06 2.37 -1.75", "As 2.38 2.38 0.61", "As 2.37 -0.06 -1.75", "As -2.77 0.15 -1.97", "As 0.15 -2.77 -1.97", "B -1.33 1.25 -3.02", "B 1.25 -1.33 -3.02", "As -0.06 -0.06 -4.13"]}, "Bader_charges_and_volumes_in_r²SCAN": "La +1.41 e and 19.3 Å³; As -0.42 e and 18.5 Å³; the perfect host's As -0.21 e and 18.7 Å³; the perfect host's B +0.21 e and 8.7 Å³", "elastic_dipole_eV": {"r²SCAN": [25.6, 25.6, 26.1, 8.3, 8.3, -8.1], "HSE06": [25.9, 25.9, 25.6, 8.3, 8.3, -8.3], "PBEsol": [22.9, 22.9, 21.0, 8.1, 8.1, -7.4]}, "relaxation_volume_Å3": {"r²SCAN": 29.4, "HSE06": 28.4, "PBEsol": 25.4}, "relaxation_volume_with_the_Fermi_level_at_the_conduction_band_Å3": {"r²SCAN": 32.7, "HSE06": 31.6, "PBEsol": 28.8}}, "saddle": {"charge": -3, "net_spin_μB": 0, "structure_in_r²SCAN": {"point_group_within_0.04_Å": "1", "in_words": "One La has 1 B at 2.55 Å, 3 As at 2.58 to 2.72 Å, 2 B at 2.80 Å, 1 As at 2.94 Å, 1 As at 3.10 Å, 1 B at 3.16 Å and 2 As at 3.48 to 3.49 Å, and lies 0.87 Å from a site of B, which in the perfect crystal has 4 neighbours at a mean 2.07 Å. One B lies between the sites, with 2 As at 1.99 to 2.07 Å, 1 As at 2.34 Å and 1 La at 2.55 Å. A site of B, which in the perfect crystal has 4 neighbours at a mean 2.07 Å, is empty, with 1 As at 1.76 Å and 3 As at 2.00 to 2.11 Å from its middle. A site of B, which in the perfect crystal has 4 neighbours at a mean 2.07 Å, is empty, with 1 As at 1.79 Å, 2 As at 2.09 to 2.16 Å and 1 As at 2.33 Å from its middle. The host's other largest moves are As by 0.87 Å, As by 0.85 Å and As by 0.31 Å.", "nearest_atoms_Å": ["B 0.64 0.04 0.40", "La -1.17 1.05 -1.09", "As -2.43 0.17 0.98", "As 0.88 0.15 -2.39", "As 0.16 -1.89 0.53", "As 2.60 0.71 0.51", "As -2.14 -1.76 2.71", "As 2.67 -1.78 -2.02", "As 0.38 0.69 2.63", "As -2.23 3.31 -2.16", "B -0.86 -0.59 -3.34", "B -3.41 -0.60 -0.75", "As 0.33 3.08 0.41", "As -2.11 -1.75 -2.02", "B -3.33 1.90 -3.25", "As -4.51 0.66 -2.01", "As -2.11 0.66 -4.44"]}, "Bader_charges_and_volumes_in_r²SCAN": "La +1.32 e and 19.2 Å³; B +0.03 e and 9.5 Å³", "elastic_dipole_eV": {"r²SCAN": [23.6, 27.8, 22.4, 0.4, -1.4, -2.3], "HSE06": [23.7, 27.1, 21.2, 0.7, -1.6, -2.5], "PBEsol": [19.6, 24.3, 18.3, -0.4, -1.4, -2.4]}, "relaxation_volume_Å3": {"r²SCAN": 28.1, "HSE06": 26.4, "PBEsol": 23.7}, "relaxation_volume_with_the_Fermi_level_at_the_conduction_band_Å3": {"r²SCAN": 31.5, "HSE06": 29.6, "PBEsol": 27.1}}, "hop": {"largest_moves_between_its_ends": "B by (-2.6, 0.0, 2.6) Å", "barrier_eV": {"r²SCAN": 3.17, "HSE06": 3.3, "PBEsol": 2.66}, "migration_dipole_eV": {"r²SCAN": [-2.1, 2.0, -3.3, 0.4, -1.4, -2.3], "HSE06": [-2.1, 1.3, -4.6, 0.7, -1.6, -2.5], "PBEsol": [-2.7, 2.0, -4.0, -0.4, -1.4, -2.4]}, "migration_volume_Å3": {"r²SCAN": -1.3, "HSE06": -2.0, "PBEsol": -1.7}, "slopes_of_the_barrier": {"meV_per_%_of_biaxial_strain": {"(0 0 1)": {"r²SCAN": -14, "HSE06": -13, "PBEsol": -14}, "(0 1 0)": {"r²SCAN": 64, "HSE06": 74, "PBEsol": 76}, "(1 0 0)": {"r²SCAN": 3, "HSE06": 24, "PBEsol": 6}}, "meV_per_%_of_strain_under_uniaxial_stress": {"[1 1 0]": {"r²SCAN": 16, "HSE06": 19, "PBEsol": 18}, "[1 -1 0]": {"r²SCAN": -30, "HSE06": -32, "PBEsol": -32}, "[1 0 -1]": {"r²SCAN": 17, "HSE06": 20, "PBEsol": 23}, "[0 1 1]": {"r²SCAN": -2, "HSE06": 5, "PBEsol": 7}, "[0 1 -1]": {"r²SCAN": 5, "HSE06": 18, "PBEsol": -1}, "[1 0 1]": {"r²SCAN": 45, "HSE06": 52, "PBEsol": 52}}}, "classical_rates_with_an_assumed_prefactor_of_1e13_per_s": {"at_400_°C": {"log10_of_hops_per_s": {"r²SCAN": -10.7, "HSE06": -11.7, "PBEsol": -6.9}, "factor_at_1_GPa_of_pressure": {"r²SCAN": 1.1, "HSE06": 1.2, "PBEsol": 1.2}, "range_of_the_methods_in_decades": 4.8}}}, "agreement_of_the_methods": "Each of the defect's volumes and slopes has 3 methods. Of the 13 that aren't close to zero, they differ on the sign of 1 (the uniaxial slope for the barrier on [0 1 -1]), and their range is a median 16% of the largest size.", "series_in_r²SCAN": {"hydrostatic_pressure": {"volume_change_%": [-1.5, 0.0, 1.5], "pressure_GPa": [2.18, 0.0, -2.04], "lowest_form": {"mean_distance_from_La_to_its_3_nearest_As_Å": [2.622, 2.634, 2.645], "mean_distance_from_an_empty_site_of_B_to_its_neighbours_less_any_that_has_left_its_site_Å": [2.188, 2.203, 2.218]}, "saddle": {"mean_distance_from_La_to_its_3_nearest_B_Å": [2.704, 2.72, 2.737], "mean_distance_from_an_empty_site_of_B_to_its_neighbours_less_any_that_has_left_its_site_Å": [2.022, 2.039, 2.056]}, "barrier_eV": [3.153, 3.171, 3.187]}, "biaxial_strain_on_(0 0 1)_unless_another_is_named": {"strain_%": [-2.0, -1.0, 0.0, 1.0, 2.0], "stress_GPa": [-7.02, -3.38, 0.0, 3.12, 6.01], "volume_change_per_unit_strain": 1.54, "lowest_form": {"plane": ["(0 0 1)", "(0 0 1)", null, "(0 1 0)", "(0 1 0)"], "mean_distance_from_La_to_its_3_nearest_As_Å": [2.62, 2.625, 2.634, 2.647, 2.661], "mean_distance_from_an_empty_site_of_B_to_its_neighbours_less_any_that_has_left_its_site_Å": [2.155, 2.184, 2.203, 2.218, 2.232]}, "saddle": {"plane": ["(0 1 0)", "(0 1 0)", null, "(0 0 1)", "(0 0 1)"], "mean_distance_from_La_to_its_3_nearest_B_Å": [2.693, 2.706, 2.72, 2.738, 2.758], "mean_distance_from_an_empty_site_of_B_to_its_neighbours_less_any_that_has_left_its_site_Å": [1.998, 2.018, 2.039, 2.054, 2.068]}, "barrier_eV": [3.012, 3.1, 3.171, 3.162, 3.16]}, "uniaxial_stress_along_[1 1 0]_unless_another_is_named": {"strain_%": [-1.0, 0.0, 1.0], "stress_GPa": [-3.29, 0.0, 3.1], "volume_change_per_unit_strain": 0.76, "lowest_form": {"direction": ["[1 1 0]", null, "[0 1 1]"], "mean_distance_from_La_to_its_3_nearest_As_Å": [2.631, 2.634, 2.643], "mean_distance_from_an_empty_site_of_B_to_its_neighbours_less_any_that_has_left_its_site_Å": [2.199, 2.203, 2.21]}, "saddle": {"direction": ["[1 0 1]", null, "[1 -1 0]"], "mean_distance_from_La_to_its_3_nearest_B_Å": [2.71, 2.72, 2.73], "mean_distance_from_an_empty_site_of_B_to_its_neighbours_less_any_that_has_left_its_site_Å": [2.029, 2.039, 2.044]}, "barrier_eV": [3.201, 3.171, 3.222]}}, "run_times": ["r²SCAN relaxation and search for lower states of the perfect supercell, in the DFT code (256 atoms): 276 s on 16 vCPUs (AMD EPYC).", "r²SCAN relaxation and search for lower states, in the DFT code (255 atoms): 376 s on 16 vCPUs (Intel Xeon 6975P-C).", "r²SCAN relaxations and searches for lower states under strain of the perfect supercell, in the DFT code, 7 runs (256 atoms): 374 to 2,230 s each on 16 vCPUs (AMD EPYC, Intel Xeon).", "r²SCAN relaxations and searches for lower states under strain, in the DFT code (255 atoms): 3,177 s on 16 vCPUs (AMD EPYC 9755).", "r²SCAN saddle search and search for lower states, in the DFT code (255 atoms): 3,720 s on 16 vCPUs (Intel Xeon Platinum 8488C).", "r²SCAN saddle searches and searches for lower states under strain, in the DFT code (255 atoms): 7,251 s on 16 vCPUs (Intel Xeon Platinum 8488C).", "HSE06 relaxation and search for lower states of the perfect supercell, in the DFT code (256 atoms): 41 s on one H200.", "HSE06 relaxation and search for lower states, in the DFT code (255 atoms): 49 s on one H100.", "HSE06 saddle search and search for lower states, in the DFT code (255 atoms): 63 s on one H100.", "PBEsol relaxation and search for lower states of the perfect supercell, in the DFT code (256 atoms): 328 s on 16 vCPUs (AMD EPYC 9755).", "PBEsol relaxation and search for lower states, in the DFT code (255 atoms): 377 s on 16 vCPUs (Intel Xeon Platinum 8488C).", "PBEsol saddle search and search for lower states, in the DFT code (255 atoms): 388 s on 16 vCPUs (AMD EPYC 9755)."]}